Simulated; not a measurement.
{"formula": "Cs3Sn4Br12", "space_group": "Im-3m", "property": "electric field gradients and quadrupole couplings", "method": {"name": "r²SCAN+rVV10", "program": "dft", "known_error": "In our tests on 74 crystals, 83 quadrupole couplings of various elements lay typically 10% from the measured ones, and within 25% four times in five, though small ones can be far off."}, "notes": ["The gradients are for atoms at rest. Vzz is the tensor's principal value of largest size. A coupling is the size of eQVzz/h, for the isotope's tabulated quadrupole moment Q (Stone, IAEA, INDC(NDS)-0833, 2021).", "Spin–orbit coupling is left out, which can move the gradients at and beside Sn. In our tests it moved some heavy elements' by next to nothing, and Bi's in Bi₂Se₃ by over half."], "caution": "Some of these results are doubtful; see the notes after them.", "structure": {"cell": {"a": 11.375}, "sites": [["Cs", "6b", 0, 0.5, 0.5], ["Sn", "8c", 0.25, 0.25, 0.25], ["Br", "24h", 0, 0.2547, 0.2547]], "relaxed_in": "r²SCAN+rVV10", "starting_structure": "a calculated one from the Alexandria database"}, "values": {"sites": {"Cs": {"Vzz_1e21_V_per_m2": 0.59, "asymmetry": 0.25, "isotope": "133Cs", "quadrupole_coupling_size_MHz": 0.049, "highest_NQR_line_MHz": 0.01}, "Sn": {"Vzz_1e21_V_per_m2": 1.25, "asymmetry": 0.0}, "Br": {"Vzz_1e21_V_per_m2": 31.6, "asymmetry": 0.09, "Vzz_axis": "along ⟨100⟩ (towards a neighbouring Sn)", "isotope": "79Br", "quadrupole_coupling_size_MHz": 236, "highest_NQR_line_MHz": 118}}}, "ground_state": {"method": "r²SCAN+rVV10", "program": "dft", "energy_above_hull_meV_per_atom": 48, "magnetic_order": "none"}, "notes_on_the_results": {"notes": ["Among the atoms of Br, Vzz lies along 3 different directions.", "By Löwdin's projections, Br's p orbital along the axis of Vzz holds 1.58 electrons, and the two across it 1.90 each on average. These counts move charge from anions to cations, so they compare only between sites with like neighbours, and to about 0.03 electron. In our tests such counts followed large changes of a gradient, but not always those of about 10%.", "At Cs and Sn, a coarser mesh of k-points may change the gradient by up to a quarter, or by 0.04 × 10²¹ V/m² where it is small.", "The remaining notes are on the crystal's structure and ground state.", "The crystal's relaxation began in space group Im-3 with 19 atoms in the primitive cell, and ended within 0.03 Å of the higher symmetry of space group Im-3m.", "In our runs, under 1% of the halogen-rich crystals that began from a measured structure were metals without moments. So the real crystal may distort, split its valences or take moments, and have a gap, though HSE06 seldom opened one in such a metal's own structure."]}, "run_times": {"this_property": ["r²SCAN+rVV10 single point with electric field gradients, 2 runs (19 atoms): 15 s (5×5×5 k-mesh) and 17 s (256 k-points) on 16 vCPUs (Intel Xeon).", "r²SCAN+rVV10 single point (19 atoms, 5×5×5 k-mesh): 16 s on 16 vCPUs (Intel Xeon).", "Together these used 13 vCPU-minutes."]}}